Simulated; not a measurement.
{"title": "The residual resistivity of Mo (bcc) with Ga on sites of Mo, 3.0 for each 100 of all its sites", "composition, at.%": {"Mo": 97.0, "Ga": 3.0}, "the perfect crystal": "Mo (bcc), Im-3m (229)", "series": ["The residual resistivity of Mo (bcc) with Ga on sites of Mo", "The residual resistivity of Mo (bcc) with defects, about 3 for each 100 of all the crystal's sites", "The residual resistivity of metals with Ga on sites of the host, about 3 for each 100 of all the crystal's sites"], "method": "The Kubo–Greenwood formula, summed by our own script on the levels and velocities of plane-wave PAW DFT in VASP 6.6.1, in r²SCAN, PBEsol and LDA, all on structures that PBEsol relaxed at 400 eV on 2×2×2 k-points. Each method has one self-consistent run on each cell, on 8 other inequivalent k-points, at 400 eV, with a Gaussian smearing of 0.1 eV and the PBE PAW datasets Ga and Mo. The runs have no spin, and no moments were tried. A periodic cell conducts perfectly by itself, so each one's conductivity, as a mean over directions, was summed with an added scattering rate η of 0.1 to 0.5 eV (a Lorentzian's half width), and fitted to 1/(ρ + aη) + cη. The result is the cells' mean ρ, and the extrapolation is our own. The atoms are at rest, so it leaves out phonons, as well as grain boundaries, surfaces, spin–orbit coupling and localisation beyond the cell.", "structures found by": "Three supercells of different shapes each had 200 Mo sites. In each, 6 random Mo atoms were replaced by Ga. Each cell was shaken and relaxed on the learned potential PET-MAD, and PBEsol then relaxed its atoms and its cell. The disorder is frozen in, and wasn't annealed. We didn't calculate whether the crystal would hold so much, or would hold it in this form, so a real film may instead have other defects, clusters or a second phase.", "our tests": "We compared about 680 of our results with about 3 defects for each 100 sites, in PBEsol, with the dilute limit by another method and program, which they needn't match exactly. In hosts with ample carriers, about 530 defects with no spin gave a median of 0.99 times that limit, with four fifths between 0.78 and 1.22 times, and all between 0.3 and 2.5. Another 70 weak scatterers, whose limit is under 5 µΩ·cm, gave 0.8 to 2.3 times, and 34 that were run with spin 0.2 to 1.9. In semimetals and other hosts with few carriers, 46 gave 0.1 to 3.3 times. That leaves out the cases that we call unresolved and ten whose guests lay in another place, and no larger amount was compared. The functionals share these errors, so their spread is no bound on them.", "lab check": "This method narrowly passed its lab check on crystals. r²SCAN (or PBEsol, for three with moments) was off by a factor of 1.32 on average, where our limit for passing is 1.35, against the measured residual resistivities of 21 crystals with 2 to 26% of vacancies or solutes. It gave 0.6 to 1.3 times the measured value, but 3.5 times for one nitride whose perfect crystal is unstable. It put in the right order all ten pairs that differ only in amount, and whose measured values differ by over 20%. None had interstitials or exchanged atoms, and none was of NiAl, TiN, Ru, Mo, Rh or Ir.", "results": {"r²SCAN": {"the residual resistivity, in µΩ·cm": 20.0, "the same from each cell alone, µΩ·cm": [21.9, 18.8, 19.3], "the same from η of 0.2 to 0.6 eV, µΩ·cm": 21.7, "the same for the perfect crystal, which should give zero, µΩ·cm": 0.1, "states at the Fermi level, per eV and atom": 0.52, "the perfect crystal's states there": 0.52}, "PBEsol": {"the residual resistivity, in µΩ·cm": 19.4, "the same from each cell alone, µΩ·cm": [21.8, 17.7, 18.5], "the same from η of 0.2 to 0.6 eV, µΩ·cm": 21.0, "the same for the perfect crystal, which should give zero, µΩ·cm": 0.1, "states at the Fermi level, per eV and atom": 0.56, "the perfect crystal's states there": 0.57}, "LDA": {"the residual resistivity, in µΩ·cm": 19.2, "the same from each cell alone, µΩ·cm": [21.9, 17.1, 18.5], "the same from η of 0.2 to 0.6 eV, µΩ·cm": 20.8, "the same for the perfect crystal, which should give zero, µΩ·cm": 0.1, "states at the Fermi level, per eV and atom": 0.57, "the perfect crystal's states there": 0.57}}, "the methods' range, as % of their mean": 4, "the resistivity over the number of defects for each 100 of all the sites, µΩ·cm": {"r²SCAN": 6.7, "PBEsol": 6.5, "LDA": 6.4}, "each element's rough share of the states at the Fermi level within the atoms' spheres, in r²SCAN, %": {"Mo": 99, "Ga": 1}, "the relaxed cells, in PBEsol": {"density, g/cm³": 10.4, "the perfect crystal's density, g/cm³": 10.5, "swelling over the perfect crystal with as many sites, % by volume (unsure by 0.5 points or more)": -0.2, "the largest principal strain of any cell against the perfect crystal, at equal volumes, % (unsure by up to 2 points)": 0.1, "rms move of the atoms from their sites, Å": 0.02, "shortest and typical distance from an atom of the first element to the nearest of the second, Å": {"Ga–Ga": [2.75, 5.3], "Ga–Mo": [2.7, 2.72], "Mo–Mo": [2.64, 2.68]}}, "the first cell": {"vectors, Å": [[-3.119, -6.239, -12.477], [3.122, -12.473, 6.235], [-14.045, -1.556, 4.68]], "atoms, Å": [["Ga", -7.81, -10.92, -4.68], ["Ga", -9.36, -15.59, 0.0], ["Ga", -4.68, -10.91, 1.56], ["Ga", -12.48, -6.23, 3.12], ["Ga", -9.37, -3.13, 3.13], ["Ga", -7.79, -1.54, 1.54], ["Mo", -9.38, -18.72, -3.11], ["Mo", -7.8, -17.17, -4.7], ["Mo", -6.24, -15.6, -6.24], ["Mo", -6.22, -18.69, -3.11], ["Mo", -4.67, -17.15, -4.68], ["Mo", -3.12, -15.59, -6.24], ["Mo", -1.57, -14.03, -7.8], ["Mo", -1.55, -17.16, -4.68], ["Mo", -14.04, -14.03, -4.67], ["Mo", -12.49, -12.47, -6.23], ["Mo", -14.04, -17.15, -1.56], ["Mo", -12.49, -15.59, -3.13], ["Mo", -10.92, -14.04, -4.69], ["Mo", -9.38, -12.49, -6.26], ["Mo", -7.8, -10.91, -7.76], ["Mo", -6.25, -9.36, -9.36], ["Mo", -4.69, -7.81, -10.91], ["Mo", -12.48, -18.72, 0.0], ["Mo", -10.94, -17.16, -1.58], ["Mo", -9.37, -15.6, -3.09], ["Mo", -7.8, -14.02, -4.68], ["Mo", -6.22, -12.5, -6.25], ["Mo", -4.68, -10.92, -7.8], ["Mo", -3.12, -9.36, -9.36], ["Mo", -7.78, -17.16, -1.58], ["Mo", -6.25, -15.59, -3.12], ["Mo", -4.68, -14.04, -4.69], ["Mo", -3.11, -12.48, -6.23], ["Mo", -1.55, -10.91, -7.82], ["Mo", -4.68, -17.15, -1.56], ["Mo", -3.13, -15.58, -3.12], ["Mo", -1.55, -14.03, -4.68], ["Mo", 0.0, -15.59, -3.12], ["Mo", -15.61, -9.35, -6.23], ["Mo", -14.06, -7.79, -7.78], ["Mo", -14.03, -10.91, -4.68], ["Mo", -12.49, -9.34, -6.28], ["Mo", -10.9, -7.78, -7.81], ["Mo", -14.04, -14.03, -1.56], ["Mo", -12.48, -12.48, -3.12], ["Mo", -10.89, -10.92, -4.67], ["Mo", -9.39, -9.33, -6.25], ["Mo", -7.8, -7.79, -7.8], ["Mo", -6.24, -6.24, -9.35], ["Mo", -12.45, -15.6, 0.0], ["Mo", -10.93, -14.02, -1.58], ["Mo", -9.38, -12.49, -3.11], ["Mo", -6.23, -9.34, -6.26], ["Mo", -4.69, -7.8, -7.8], ["Mo", -3.11, -6.24, -9.36], ["Mo", -10.94, -17.17, 1.57], ["Mo", -7.78, -14.02, -1.57], ["Mo", -6.22, -12.49, -3.1], ["Mo", -4.72, -10.91, -4.67], ["Mo", -3.12, -9.36, -6.24], ["Mo", -1.56, -7.79, -7.79], ["Mo", -7.78, -17.17, 1.58], ["Mo", -6.28, -15.6, 0.0], ["Mo", -4.68, -14.04, -1.57], ["Mo", -3.12, -12.47, -3.12], ["Mo", -1.57, -10.91, -4.68], ["Mo", -3.13, -15.6, 0.01], ["Mo", -1.56, -14.03, -1.56], ["Mo", -0.01, -12.47, -3.12], ["Mo", 0.01, -15.59, 0.0], ["Mo", -14.04, -7.8, -4.68], ["Mo", -12.49, -6.2, -6.23], ["Mo", -14.04, -10.92, -1.56], ["Mo", -12.49, -9.36, -3.14], ["Mo", -10.92, -7.79, -4.69], ["Mo", -9.36, -6.24, -6.24], ["Mo", -12.49, -12.47, 0.0], ["Mo", -10.92, -10.91, -1.55], ["Mo", -9.38, -9.33, -3.1], ["Mo", -7.8, -7.83, -4.67], ["Mo", -6.25, -6.24, -6.23], ["Mo", -4.68, -4.68, -7.79], ["Mo", -12.49, -15.58, 3.13], ["Mo", -10.94, -14.01, 1.57], ["Mo", -9.37, -12.51, 0.0], ["Mo", -7.8, -10.91, -1.61], ["Mo", -6.22, -9.34, -3.11], ["Mo", -4.67, -7.79, -4.68], ["Mo", -3.13, -6.24, -6.24], ["Mo", -9.36, -15.59, 3.08], ["Mo", -7.78, -14.01, 1.58], ["Mo", -6.26, -12.49, -0.01], ["Mo", -4.68, -10.92, -1.52], ["Mo", -3.11, -9.36, -3.12], ["Mo", -1.56, -7.8, -4.67], ["Mo", -6.24, -15.59, 3.13], ["Mo", -4.67, -13.99, 1.57], ["Mo", -3.11, -12.49, -0.02], ["Mo", -1.55, -10.92, -1.57], ["Mo", -14.04, -10.92, 1.56], ["Mo", -1.55, -14.04, 1.55], ["Mo", 0.01, -12.47, -0.01], ["Mo", 1.56, -14.03, 1.56], ["Mo", -15.61, -6.23, -3.13], ["Mo", -14.04, -7.8, -1.57], ["Mo", -12.48, -6.24, -3.1], ["Mo", -12.48, -9.35, -0.01], ["Mo", -10.92, -7.79, -1.56], ["Mo", -9.37, -6.23, -3.13], ["Mo", -7.8, -4.67, -4.68], ["Mo", -12.48, -12.45, 3.12], ["Mo", -10.9, -10.91, 1.56], ["Mo", -9.37, -9.37, 0.0], ["Mo", -7.8, -7.79, -1.55], ["Mo", -6.25, -6.23, -3.11], ["Mo", -4.68, -4.67, -4.67], ["Mo", -10.91, -14.03, 4.68], ["Mo", -9.36, -12.46, 3.13], ["Mo", -7.77, -10.9, 1.55], ["Mo", -6.27, -9.33, -0.02], ["Mo", -4.68, -7.79, -1.57], ["Mo", -3.13, -6.24, -3.12], ["Mo", -1.56, -4.68, -4.69], ["Mo", -9.37, -15.59, 6.22], ["Mo", -7.8, -14.03, 4.67], ["Mo", -6.26, -12.49, 3.13], ["Mo", -3.11, -9.33, -0.02], ["Mo", -1.57, -7.81, -1.56], ["Mo", -4.67, -14.03, 4.71], ["Mo", -3.11, -12.5, 3.13], ["Mo", -1.59, -10.91, 1.56], ["Mo", 0.0, -9.35, 0.0], ["Mo", -1.55, -14.03, 4.67], ["Mo", 0.0, -12.48, 3.11], ["Mo", 1.56, -10.92, 1.55], ["Mo", -14.03, -4.68, -1.56], ["Mo", -14.06, -7.81, 1.54], ["Mo", -12.48, -6.23, 0.04], ["Mo", -10.92, -4.67, -1.57], ["Mo", -12.49, -9.32, 3.12], ["Mo", -10.9, -7.81, 1.54], ["Mo", -9.36, -6.25, -0.01], ["Mo", -7.8, -4.68, -1.57], ["Mo", -6.24, -3.12, -3.12], ["Mo", -10.92, -10.92, 4.67], ["Mo", -9.37, -9.34, 3.11], ["Mo", -7.8, -7.78, 1.57], ["Mo", -6.24, -6.23, 0.0], ["Mo", -4.67, -4.67, -1.56], ["Mo", -3.13, -3.12, -3.11], ["Mo", -10.91, -14.03, 7.79], ["Mo", -9.37, -12.47, 6.24], ["Mo", -7.8, -10.91, 4.68], ["Mo", -6.27, -9.34, 3.14], ["Mo", -4.68, -7.83, 1.55], ["Mo", -3.13, -6.23, 0.01], ["Mo", -1.53, -4.68, -1.56], ["Mo", -7.79, -14.0, 7.78], ["Mo", -6.25, -12.45, 6.22], ["Mo", -4.68, -10.9, 4.64], ["Mo", -3.1, -9.34, 3.14], ["Mo", -1.56, -7.79, 1.56], ["Mo", -0.02, -6.25, 0.02], ["Mo", -3.1, -12.45, 6.22], ["Mo", -1.55, -10.91, 4.69], ["Mo", 0.01, -9.36, 3.11], ["Mo", 0.01, -12.47, 6.23], ["Mo", 1.56, -10.92, 4.67], ["Mo", -14.06, -4.66, 1.54], ["Mo", -10.92, -4.67, 1.52], ["Mo", -9.38, -3.14, 0.01], ["Mo", -12.48, -9.36, 6.24], ["Mo", -10.9, -7.81, 4.7], ["Mo", -9.4, -6.2, 3.12], ["Mo", -7.78, -4.67, 1.54], ["Mo", -6.23, -3.13, -0.02], ["Mo", -10.91, -10.91, 7.79], ["Mo", -9.36, -9.35, 6.23], ["Mo", -7.79, -7.8, 4.68], ["Mo", -6.26, -6.24, 3.11], ["Mo", -4.67, -4.7, 1.58], ["Mo", -3.12, -3.12, 0.01], ["Mo", -1.55, -1.55, -1.56], ["Mo", -9.37, -12.48, 9.36], ["Mo", -7.79, -10.91, 7.8], ["Mo", -6.24, -9.35, 6.25], ["Mo", -4.68, -7.78, 4.68], ["Mo", -3.13, -6.23, 3.12], ["Mo", -1.57, -4.68, 1.56], ["Mo", -0.02, -3.1, 0.02], ["Mo", -1.56, -7.8, 4.67], ["Mo", -0.01, -6.24, 3.13], ["Mo", -12.45, -3.15, 3.12], ["Mo", -12.49, -6.23, 6.2], ["Mo", -10.93, -4.68, 4.72], ["Mo", -7.79, -4.7, 4.7], ["Mo", -6.25, -3.13, 3.13], ["Mo", -4.71, -1.56, 1.55], ["Mo", -10.92, -14.03, 10.91]]}, "run_times": ["relaxations with the learned potential PET-MAD, and not DFT, 4 runs (200 atoms): 25 to 41 s each on 4 vCPUs (AMD EPYC, Intel Xeon).", "PBEsol relaxation, in VASP, 8 runs (200 atoms): 284 to 2,008 s each on 32 vCPUs (AMD EPYC, Intel Xeon).", "r²SCAN single point with optical matrix elements, in VASP, 6 runs (200 atoms): 2,057 to 2,708 s each on 32 vCPUs (AMD EPYC, Intel Xeon).", "PBEsol single point with optical matrix elements, in VASP, 6 runs (200 atoms): 1,168 to 2,709 s each on 32 vCPUs (AMD EPYC, Intel Xeon).", "LDA single point with optical matrix elements, in VASP, 6 runs (200 atoms): 1,130 to 2,623 s each on 32 vCPUs (AMD EPYC)."]}